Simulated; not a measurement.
{"series": "on bare wurtzite ZnO(10-10): MCl₄ dissociates at its bond to Cl", "what_changes": "the central atom M", "about": "These values are gathered from the members' own records, and the series may have further members that aren't given here. A pair of members is compared in the methods that have both. The methods disagree on it if two put it in opposite orders, each by more than any stated margin, and it's otherwise too close to tell if one is within that margin. Signs are counted likewise. A percentage is null where the mean size is within the margin. Agreement between methods doesn't show that they're right.", "quantities": [{"quantity": "the adsorption energy, in eV", "methods_and_checks": ["Plane-wave PAW DFT on slabs in VASP 6.6.1, with no zero-point terms. A learned potential proposed the structures, r²SCAN+rVV10 converged them, and any other method is a single point on those. This sort of step missed our check against measurements. Against 2 measured activation energies of water's and methanol's sticking on Si(001), with zero-point terms added, r²SCAN+rVV10 was off by 0.45 eV on average (123% of their mean size), and too low in each. On the same structures the error was 0.27 eV (74%) in HSE06-D3(BJ), 0.33 eV (92%) in rev-vdW-DF2, 0.15 eV (40%) in RPBE. An apparent activation energy of sticking is only a rough measure of the saddle's energy from the gas. No precursor was checked. These checks, and any counts of repeated searches, are from calculations in our DFT code, another code. On our DFT code's structures for 81 cases, VASP's barriers and energies differed from that code's by a mean 0.016 eV in r²SCAN+rVV10 (1.4% of their mean size), by 0.009 eV or less in HSE06-D3(BJ) and RPBE (under 1%), and by 0.031 eV in rev-vdW-DF2 (3%). In the 38 quickest of 64 cases that were repeated whole, r²SCAN+rVV10's values differed by a median 0.013 eV (1%). But three of those searches ended with another path or site, and had values up to fourfold, or 1.5 eV, apart. RPBE has no dispersion term, so can put a state that dispersion binds, as it does a large adsorbed molecule, far too high. The methods' agreement is therefore also counted without it."], "members": [{"member": "Si", "r²SCAN+rVV10": -0.74, "HSE06-D3(BJ)": -0.8, "rev-vdW-DF2": -0.57, "RPBE": 0.33}, {"member": "Ti", "note": "Its own record lists a doubt.", "r²SCAN+rVV10": -3.37, "HSE06-D3(BJ)": -3.53, "rev-vdW-DF2": -2.85, "RPBE": -1.35}, {"member": "Zr", "r²SCAN+rVV10": -4.16, "HSE06-D3(BJ)": -4.35, "rev-vdW-DF2": -3.61, "RPBE": -2.0}], "agreement": {"margin": 0.03, "all methods but RPBE": {"on_each_member's_sign": {"agree": 3, "disagree": 0}, "on_each_pair's_order": {"agree": 3, "disagree": 0}}, "all methods": {"on_each_member's_sign": {"agree": 2, "disagree": 1}, "on_each_pair's_order": {"agree": 3, "disagree": 0}}, "HSE06-D3(BJ) against r²SCAN+rVV10": {"on_each_member's_sign": {"agree": 3, "disagree": 0}, "on_each_pair's_order": {"agree": 3, "disagree": 0}, "mean_difference": -0.137, "mean_absolute_difference_as_percent_of_the_mean_size": 5.0, "mean_absolute_difference_in_changes_between_members_as_percent_of_their_mean_size": 3.8}, "rev-vdW-DF2 against r²SCAN+rVV10": {"on_each_member's_sign": {"agree": 3, "disagree": 0}, "on_each_pair's_order": {"agree": 3, "disagree": 0}, "mean_difference": 0.413, "mean_absolute_difference_as_percent_of_the_mean_size": 15.0, "mean_absolute_difference_in_changes_between_members_as_percent_of_their_mean_size": 11.1}, "RPBE against r²SCAN+rVV10": {"on_each_member's_sign": {"agree": 2, "disagree": 1}, "on_each_pair's_order": {"agree": 3, "disagree": 0}, "mean_difference": 1.75, "mean_absolute_difference_as_percent_of_the_mean_size": 63.5, "mean_absolute_difference_in_changes_between_members_as_percent_of_their_mean_size": 31.9}}}, {"quantity": "the reaction energy, in eV", "methods_and_checks": ["Plane-wave PAW DFT on slabs in VASP 6.6.1, with no zero-point terms. A learned potential proposed the structures, r²SCAN+rVV10 converged them, and any other method is a single point on those. This sort of step missed our check against measurements. Against 2 measured activation energies of water's and methanol's sticking on Si(001), with zero-point terms added, r²SCAN+rVV10 was off by 0.45 eV on average (123% of their mean size), and too low in each. On the same structures the error was 0.27 eV (74%) in HSE06-D3(BJ), 0.33 eV (92%) in rev-vdW-DF2, 0.15 eV (40%) in RPBE. An apparent activation energy of sticking is only a rough measure of the saddle's energy from the gas. No precursor was checked. These checks, and any counts of repeated searches, are from calculations in our DFT code, another code. On our DFT code's structures for 81 cases, VASP's barriers and energies differed from that code's by a mean 0.016 eV in r²SCAN+rVV10 (1.4% of their mean size), by 0.009 eV or less in HSE06-D3(BJ) and RPBE (under 1%), and by 0.031 eV in rev-vdW-DF2 (3%). In the 38 quickest of 64 cases that were repeated whole, r²SCAN+rVV10's values differed by a median 0.013 eV (1%). But three of those searches ended with another path or site, and had values up to fourfold, or 1.5 eV, apart. RPBE has no dispersion term, so can put a state that dispersion binds, as it does a large adsorbed molecule, far too high. The methods' agreement is therefore also counted without it."], "members": [{"member": "Si", "r²SCAN+rVV10": -2.76, "HSE06-D3(BJ)": -2.92, "rev-vdW-DF2": -2.38, "RPBE": -1.28}, {"member": "Ti", "note": "Its own record lists a doubt.", "r²SCAN+rVV10": -3.55, "HSE06-D3(BJ)": -3.75, "rev-vdW-DF2": -3.01, "RPBE": -1.77}, {"member": "Zr", "r²SCAN+rVV10": -3.84, "HSE06-D3(BJ)": -4.01, "rev-vdW-DF2": -3.32, "RPBE": -1.85}], "agreement": {"margin": 0.03, "all methods but RPBE": {"on_each_member's_sign": {"agree": 3, "disagree": 0}, "on_each_pair's_order": {"agree": 3, "disagree": 0}}, "all methods": {"on_each_member's_sign": {"agree": 3, "disagree": 0}, "on_each_pair's_order": {"agree": 3, "disagree": 0}}, "HSE06-D3(BJ) against r²SCAN+rVV10": {"on_each_member's_sign": {"agree": 3, "disagree": 0}, "on_each_pair's_order": {"agree": 3, "disagree": 0}, "mean_difference": -0.177, "mean_absolute_difference_as_percent_of_the_mean_size": 5.2, "mean_absolute_difference_in_changes_between_members_as_percent_of_their_mean_size": 3.7}, "rev-vdW-DF2 against r²SCAN+rVV10": {"on_each_member's_sign": {"agree": 3, "disagree": 0}, "on_each_pair's_order": {"agree": 3, "disagree": 0}, "mean_difference": 0.48, "mean_absolute_difference_as_percent_of_the_mean_size": 14.2, "mean_absolute_difference_in_changes_between_members_as_percent_of_their_mean_size": 14.8}, "RPBE against r²SCAN+rVV10": {"on_each_member's_sign": {"agree": 3, "disagree": 0}, "on_each_pair's_order": {"agree": 3, "disagree": 0}, "mean_difference": 1.75, "mean_absolute_difference_as_percent_of_the_mean_size": 51.7, "mean_absolute_difference_in_changes_between_members_as_percent_of_their_mean_size": 47.2}}}]}